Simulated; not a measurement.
{"formula": "CeS3", "space_group": "Cmcm", "property": "relaxed structure and formation energy", "method": {"name": "r²SCAN+rVV10", "program": "dft", "known_error": "On layered crystals in our tests, it missed measured formation enthalpies by 0.08 eV per atom and volumes by 1.9% on average. Its competing phases and elements may have used any of our builds. Put on one zero, their energies agreed within 0.13 meV per atom in nine of ten, but about one magnetic run in fifty ended in another state."}, "notes": ["A learned potential took the relaxation's first steps, and DFT finished it. No distortion of lower symmetry was looked for, except any that an order of spins or orbitals brings, so the crystal may be unstable against one.", "The hull is built from a list of measured and predicted phases of these elements, in the same method. Most of those were relaxed by a learned potential and then loosely by DFT, which in a few left the potential's cell as it was.", "A label such as S1 counts that element's sites, in the structure's order.", "The formation energy is relative to fcc Ce and orthorhombic S₈.", "r²SCAN leaves the 4f electron of trivalent Ce at the Fermi level, which can make an insulator a metal. A partly filled 4f shell has several states in r²SCAN, and a calculation can end in one that is up to 0.1 eV per atom above the lowest."], "caution": "Some of these results are doubtful; see the notes after them.", "values": {"formation_energy_eV_per_atom": -1.559, "energy_above_hull_meV_per_atom": 6, "cohesive_energy_eV_per_atom": 4.95, "band_gap_eV": 0.64, "gap_is_direct": false, "least_direct_gap_eV": 0.7, "density_g_per_cm3": 3.94, "volume_Å3_per_atom": 24.89, "magnetic_order": "none", "dimensions_of_bonding": 2, "is_polar": false, "nearest_neighbours_Å": {"S–S": 2.05, "Ce–S": 2.79}, "neighbours": {"Ce": "8 S (6 at 2.79 and 2 at 2.83 Å)", "S1": "4 Ce (2 at 2.79 and 2 at 2.83 Å)", "S2": "1 S at 2.05 Å and 2 Ce at 2.79 Å"}, "lowest_mixture_of_other_formulas": [{"formula": "CeS2", "space_group": "P2_1/c", "share_of_atoms": 0.75, "formation_energy_eV_per_atom": -2.07, "structure_is_from": "the Materials Project"}, {"formula": "S", "share_of_atoms": 0.25}], "energy_above_that_mixture_meV_per_atom": -6}, "structure": {"cell": {"a": 5.424, "b": 18.162, "c": 4.043}, "sites": [["Ce", "4c", 0, 0.1748, 0.25], ["S", "4c", 0, 0.719, 0.25], ["S", "8g", 0.1894, 0.9149, 0.25]], "relaxed_in": "r²SCAN+rVV10", "before_relaxation": {"source": "a calculated one from the Alexandria database", "space_group": "Cmcm", "cell": {"a": 5.493, "b": 19.004, "c": 4.075}, "sites": [["Ce", "4c", 0, 0.1788, 0.25], ["S", "4c", 0, 0.7201, 0.25], ["S", "8g", 0.187, 0.9069, 0.25]]}}, "notes_on_the_results": {"notes": ["With a gap as narrow as this crystal's, r²SCAN+rVV10 can put the wrong valley lowest, as it does in Ge.", "Through its 8 S, Ce shares faces with 2 Ce, edges with 4 Ce, and corners with 2 Ce.", "The strongest bonds, judged by their lengths, form layers, and the shortest contact between those is S–S at 3.69 Å.", "The crystal lies 6 meV per atom above another structure of this formula, one built by analogy with a form of US₃, in space group P2_1/m. That structure has a formation energy of −1.565 eV per atom and 24.3 Å³ per atom, and is listed with 8 atoms in its primitive cell. On its own mesh of k-points, that structure's gap is 0.9 eV in r²SCAN+rVV10 (a full calculation, which looks between those k-points, may find it up to 1 eV narrower, or closed).", "No moments survive from a start with parallel spins.", "The band gap is indirect, from the zone-boundary point k = (0, 1, 0) to a point near k = (0, 0.92, 0.31). The least direct gap lies at the zone-boundary point k = (0, 1, 0). Here k is in the reciprocal axes of the conventional cell.", "At its size, the gap in r²SCAN+rVV10 is typically 20 to 40% too narrow, by our tests, and can be under half the real one.", "Its Ce comes out tetravalent, with no moment, which is doubtful in a compound without N, O, F or Cl: in our tests Ce was trivalent in all 30 such compounds that had a gap and a measured structure, though most of their formulas ask for that. So the real crystal, if it exists, may have moments on Ce, and then a narrower gap or none, whatever the method's usual error."]}, "run_times": {"relaxation_and_ground_state": ["The learned potential PET-MAD, first guess at the structure, which DFT may not use (8 atoms): 10 s on 4 vCPUs (AMD EPYC).", "r²SCAN+rVV10 single point, 2 runs (8 atoms): 8 s (48 k-points, spin-polarised) and 13 s (256 k-points) on 4 vCPUs (AMD EPYC).", "r²SCAN+rVV10 relaxation, 2 runs (8 atoms): 6 s (192 k-points, 2 steps) and 8 s (96 k-points, 8 steps) on 16 vCPUs (AMD EPYC).", "r²SCAN+rVV10 single point with band energies (8 atoms, 120 k-points, bands at 128 k-points): 8 s on 16 vCPUs (AMD EPYC).", "r²SCAN+rVV10 single point with band energies (8 atoms, 120 k-points, bands at 11 k-points): 8 s on 4 vCPUs (AMD EPYC).", "Together these used 8.5 vCPU-minutes."]}}